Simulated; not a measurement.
{"formula": "LaNi2Pd3", "space_group": "P6/mmm", "property": "relaxed structure and formation energy", "method": {"name": "r²SCAN", "program": "dft", "known_error": "On magnetic metals in our tests, it missed measured formation enthalpies by 0.08 eV per atom and volumes by 2% on average. Its competing phases and elements may have used any of our builds. Put on one zero, their energies agreed within 0.13 meV per atom in nine of ten, but about one magnetic run in fifty ended in another state."}, "notes": ["A learned potential took the relaxation's first steps, and DFT finished it. No distortion of lower symmetry was looked for, except any that an order of spins or orbitals brings, so the crystal may be unstable against one.", "The hull is built from a list of measured and predicted phases of these elements, in the same method. Most of those were relaxed by a learned potential and then loosely by DFT, which in a few left the potential's cell as it was.", "In our tests the cohesive energies of 22 transition metals missed by 0.4 eV per atom on average, and a compound carries its elements' errors in proportion.", "The states at the Fermi level are averaged over about 0.1 eV.", "The formation energy is relative to double hcp La, ferromagnetic fcc Ni and fcc Pd (ferromagnetic in r²SCAN, unlike the real metal; the moments lower that metal by about 10 meV per Pd atom).", "Our list of phases has no other structure of this formula, so none was compared.", "r²SCAN can give a metal moments that are too large, or that the real one lacks, and can choose the wrong order."], "structure": {"cell": {"a": 5.328, "c": 4.095}, "sites": [["La", "1a", 0, 0, 0], ["Ni", "2c", "1/3", "2/3", 0], ["Pd", "3g", 0.5, 0, 0.5]], "relaxed_in": "r²SCAN", "before_relaxation": {"source": "a calculated one from the Open Quantum Materials Database", "space_group": "P6/mmm", "cell": {"a": 5.346, "c": 4.125}, "sites": [["La", "1a", 0, 0, 0], ["Ni", "2c", "1/3", "2/3", 0], ["Pd", "3g", 0.5, 0, 0.5]]}}, "values": {"formation_energy_eV_per_atom": -0.43, "energy_above_hull_meV_per_atom": 117, "cohesive_energy_eV_per_atom": 4.69, "band_gap_eV": 0.0, "states_at_fermi_level_per_eV_per_atom": 0.66, "unenhanced_sommerfeld_coefficient_mJ_per_K2_per_mol_of_atoms": 1.55, "density_g_per_cm3": 9.49, "volume_Å3_per_atom": 16.78, "magnetic_order": "ferromagnetic", "kind_of_order_is_decided_in_this_method": true, "net_moment_μB_per_formula_unit": 1.33, "dimensions_of_bonding": 3, "is_polar": false, "nearest_neighbours_Å": {"Ni–Pd": 2.56, "La–Ni": 3.08}, "neighbours": {"La": "6 Ni at 3.08 Å and 12 Pd at 3.36 Å", "Ni": "6 Pd at 2.56 Å, 3 La at 3.08 Å and 3 Ni at 3.08 Å", "Pd": "4 Ni at 2.56 Å, 4 Pd at 2.66 Å and 4 La at 3.36 Å [icosahedron]"}, "lowest_mixture_of_other_formulas": [{"formula": "LaPd3", "space_group": "Pm-3m", "share_of_atoms": 0.667, "formation_energy_eV_per_atom": -0.82, "structure_is_from": "the Materials Project"}, {"formula": "Ni", "share_of_atoms": 0.333}], "energy_above_that_mixture_meV_per_atom": 117}, "run_times": {"relaxation_and_ground_state": ["The learned potential PET-OMat, first guess at the structure, which DFT may not use (6 atoms): 8 s on 4 vCPUs (Intel Xeon).", "r²SCAN single point, 7 runs: from 7 s (6 atoms, 640 k-points, light settings) to 45 s (6 atoms, 1,200 k-points, spin-polarised) on 4 vCPUs (Intel Xeon), summing to 2.6 min.", "r²SCAN single point, 6 runs (spin-polarised): from 12 s (12 atoms, 384 k-points, light settings) to 24 s (24 atoms, 192 k-points, light settings) on 16 vCPUs (AMD EPYC), summing to 1.7 min.", "r²SCAN relaxation (6 atoms, 441 k-points, spin-polarised, 5 steps): 20 s on 4 vCPUs (Intel Xeon).", "r²SCAN relaxation (12 atoms, 245 k-points, spin-polarised, 4 steps): 14 s on 16 vCPUs (AMD EPYC).", "r²SCAN single point (6 atoms, 640 k-points, spin-polarised, light settings): 1.9 min on 4 vCPUs (Intel Xeon).", "r²SCAN single point with band energies (6 atoms, 1,200 k-points, bands at 192 k-points, spin-polarised): 12 s on 16 vCPUs (Intel Xeon).", "Together these used 54 vCPU-minutes."]}}